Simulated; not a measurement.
{"formula": "NaMg2(SO3)2(OH)·H2O", "space_group": "P-1", "property": "effective masses", "method": {"name": "r²SCAN+rVV10 without spin–orbit coupling or phonons, as the bare bands' conductivity masses, averaged over each edge's carriers at 300 K", "program": "The DFT code and BoltzTraP2 26.3.1"}, "notes": ["A carrier's mass is the harmonic mean over directions.", "The distance to the next band is the least at one k-point, among the states within 0.1 eV of the edge.", "Coordinates of k are in the reciprocal axes of the conventional cell.", "The remaining notes are on the crystal's structure and ground state.", "The gap in r²SCAN+rVV10 is typically 20 to 30% too narrow, by our tests."], "caution": "Some of these results are doubtful; see the notes after them.", "structure": {"cell": {"a": 6.278, "b": 7.675, "c": 8.815, "alpha": 100.29, "beta": 109.63, "gamma": 112.26}, "sites": [["Na", "2i", 0.0679, 0.178, 0.4141], ["Mg", "1a", 0, 0, 0], ["Mg", "1d", 0.5, 0, 0], ["Mg", "2i", 0.3186, 0.8273, 0.3102], ["H", "2i", 0.0518, 0.5567, 0.7679], ["H", "2i", 0.1167, 0.7133, 0], ["H", "2i", 0.1992, 0.4439, 0.2296], ["S", "2i", 0.2571, 0.2582, 0.7999], ["S", "2i", 0.4359, 0.6964, 0.6534], ["O", "2i", 0.0156, 0.8319, 0.3449], ["O", "2i", 0.0987, 0.5168, 0.2141], ["O", "2i", 0.2138, 0.8542, 0.0722], ["O", "2i", 0.2337, 0.0865, 0.8756], ["O", "2i", 0.2861, 0.2509, 0.2307], ["O", "2i", 0.322, 0.7466, 0.7734], ["O", "2i", 0.4054, 0.2444, 0.6977], ["O", "2i", 0.4698, 0.8596, 0.5711]], "relaxed_in": "r²SCAN+rVV10", "starting_structure": "a calculated one from the Materials Project"}, "values": {"electron_mass_mₑ": 3.1, "electron_masses_by_direction_mₑ": {"at 19° from the normal to the ac plane": 2.5, "at 14° from [101]": 2.9, "at 13° from [1−1−1]": 4.8}, "electron_mass_within_layers_mₑ": 3.5, "electron_density_of_states_mass_mₑ": 5.4, "effective_density_of_conduction_states_at_300_K_per_cm3": 3.1e+20, "conduction_bottom_at": "near k = (−0.54, 0.33, 0.18)", "distance_to_the_next_conduction_band_eV": 0.11, "hole_mass_mₑ": 3.4, "hole_masses_by_direction_mₑ": {"at 2° from [111]": 1.3, "at 11° from a": 10, "at 15° from [01−1]": 43}, "hole_mass_within_layers_mₑ": 4.5, "hole_density_of_states_mass_mₑ": 6.2, "effective_density_of_valence_states_at_300_K_per_cm3": 3.9e+20, "valence_top_at": "Γ", "distance_to_the_next_valence_band_eV": 0.32}, "ground_state": {"method": "r²SCAN+rVV10", "program": "dft", "energy_above_hull_meV_per_atom": 50, "magnetic_order": "none"}, "notes_on_the_results": {"on_the_method": {"known_error": "We have no test on bands as narrow as its electrons' and holes', whose masses depend strongly on the functional, and whose real carriers often hop as small polarons."}}, "run_times": {"this_property": ["r²SCAN+rVV10 single point with band energies, 6 runs (32 atoms, 36 k-points): from 8 s (bands at 1 k-point) to 26 s (bands at 320 k-points) on 16 vCPUs (AMD EPYC), summing to 1.9 min.", "BoltzTraP2, band interpolation and Boltzmann transport (32 atoms, 5 bands, 434 irreducible k-points): 6 s on 4 vCPUs (Intel Xeon).", "Together these used 31 vCPU-minutes."]}}